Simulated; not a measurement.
{"formula": "Cs3CeU2Te6", "space_group": "C2/m", "property": "relaxed structure and formation energy", "method": {"name": "r²SCAN+rVV10", "program": "dft", "known_error": "On compounds of Pa to Cm in our tests, with or without rVV10, it missed over 50 measured formation enthalpies by 0.07 to 0.08 eV per atom and 147 volumes by 2.2% on average. Its competing phases and elements may have used any of our builds. Put on one zero, their energies agreed within 0.13 meV per atom in nine of ten, but about one magnetic run in fifty ended in another state."}, "notes": ["A learned potential took the relaxation's first steps, and DFT finished it. No distortion of lower symmetry was looked for, except any that an order of spins or orbitals brings, so the crystal may be unstable against one.", "The values with spin–orbit coupling rest on a further run, with no atom moved and the spins started along c. All the others leave it out. With Pa to Cm we haven't tested the coupling's effect on the formation energy against measurement, and it can differ much between functionals and between programs.", "In our tests the cohesive energies of Th to Cm missed by up to 1 eV per atom.", "A label such as Cs1 counts that element's sites, in the structure's order.", "The formation energy is relative to bcc Cs, fcc Ce, α-U and trigonal Te.", "Our list of phases has no other structure of this formula, so none was compared.", "r²SCAN leaves the 4f electron of trivalent Ce at the Fermi level, which can make an insulator a metal. A partly filled 4f shell has several states in r²SCAN, and a calculation can end in one that is up to 0.1 eV per atom above the lowest.", "A partly filled 5f shell has several states in r²SCAN, and a calculation can end in one that is up to 0.1 eV per atom above the lowest, with another gap and another ranking of the magnetic orders.", "The moments on uranium are the spins alone, without the orbital moment, which opposes the spin and is usually as large or larger. The real moments on uranium, and their order, may be quite different, or they may vanish.", "Uranium has no stable isotope, so this crystal is radioactive.", "Its two gaps alone don't show whether spin–orbit coupling has inverted the bands.", "Beside the open 4f shell of trivalent Ce, Eu or Yb, the gap in r²SCAN+rVV10 usually opens at the 4f levels, and was 4 to 8 times too narrow in our tests on five oxides.", "With spin–orbit coupling a gap in r²SCAN+rVV10 is usually too narrow, unless the bands are inverted, so it needn't be nearer the real one than the gap without.", "r²SCAN+rVV10 can choose the wrong magnetic order, or give one to a crystal that really has none.", "The moment on Ce is the spin alone, without the orbital moment, which opposes the spin and is usually larger."], "caution": "Some of these results are doubtful; see the notes after them.", "values": {"formation_energy_eV_per_atom": -1.401, "energy_above_hull_meV_per_atom": 0, "cohesive_energy_eV_per_atom": 4.21, "band_gap_eV": 0.37, "gap_is_direct": false, "least_direct_gap_eV": 0.39, "density_g_per_cm3": 5.91, "volume_Å3_per_atom": 41.66, "magnetic_order": "ferromagnetic", "kind_of_order_is_decided_in_this_method": false, "net_moment_μB_per_formula_unit": 7.0, "formation_energy_with_spin_orbit_eV_per_atom": -1.374, "band_gap_with_spin_orbit_eV": 0.2, "dimensions_of_bonding": 3, "is_polar": false, "nearest_neighbours_Å": {"U–Te": 3.2, "Ce–Te": 3.22, "Cs–Te": 3.79}, "neighbours": {"Cs1": "6 Te (2 at 3.79 and 4 at 3.81 Å) [CsTe₆ octahedron, angles 75 to 105°]", "Cs2": "6 Te (4 at 3.80 and 2 at 3.81 Å) [CsTe₆ octahedron, angles 75 to 105°]", "Ce": "6 Te at 3.22 Å [CeTe₆ octahedron, angles 87 to 93°]", "U": "6 Te at 3.20 Å [UTe₆ octahedron, angles 86 to 93°]", "Te1": "2 U at 3.20 Å, 1 Ce at 3.22 Å and 3 Cs (1 at 3.79 and 2 at 3.80 Å)", "Te2": "2 U at 3.20 Å, 1 Ce at 3.22 Å and 3 Cs (1 at 3.80 and 2 at 3.81 Å)"}, "lowest_mixture_of_other_formulas": [{"formula": "CsUTe2", "space_group": "P6_3/mmc", "share_of_atoms": 0.667, "formation_energy_eV_per_atom": -1.262, "structure_is_from": "Alexandria"}, {"formula": "CsCeTe2", "space_group": "R-3m", "share_of_atoms": 0.333, "formation_energy_eV_per_atom": -1.679, "structure_is_by_analogy": true}], "energy_above_that_mixture_meV_per_atom": -1}, "structure": {"cell": {"a": 8.069, "b": 13.975, "c": 9.264, "beta": 106.87}, "sites": [["Cs", "2a", 0, 0, 0], ["Cs", "4g", 0, 0.3343, 0], ["Ce", "2d", 0, 0.5, 0.5], ["U", "4h", 0, 0.1668, 0.5], ["Te", "4i", 0.2299, 0, 0.6963], ["Te", "8j", 0.2334, 0.3323, 0.6968]], "relaxed_in": "r²SCAN+rVV10", "before_relaxation": {"source": "a calculated one from the Alexandria database", "space_group": "C2/m", "cell": {"a": 7.992, "b": 13.842, "c": 9.373, "beta": 106.51}, "sites": [["Cs", "2a", 0, 0, 0], ["Cs", "4g", 0, 0.3351, 0], ["Ce", "2d", 0, 0.5, 0.5], ["U", "4h", 0, 0.167, 0.5], ["Te", "4i", 0.2244, 0, 0.6923], ["Te", "8j", 0.2343, 0.3303, 0.6932]]}}, "notes_on_the_results": {"notes": ["The hull is built from a list of measured and predicted phases of these elements, in the same method. Most of those were relaxed by a learned potential and then loosely by DFT, which in a few left the potential's cell as it was. Where a further search of such a phase's structure and magnetic order ended lower and lowers the hull, that result counts.", "Through its 6 Te, Ce shares edges with 6 U. Through its 6 Te, U shares edges with 3 Ce and 3 U. That count leaves out Cs.", "The magnetic order is undecided, since the lowest states are too close to rank with confidence.", "The gap depends on the order: in r²SCAN+rVV10 and on the same k-points, another state, with opposed spins and no net moment, has a gap that is 0.06 eV wider.", "The magnetic order is in doubt, since the runs that ranked the orders may have filled the orbitals differently.", "The band gap is indirect, from a point near k = (0.31, 0.92, −0.43) to the zone-boundary point k = (0, 1, 0). Both edges of the gap belong to the majority spin. The least direct gap within one spin lies at the zone-boundary point k = (0, 1, 0). Here k is in the reciprocal axes of the conventional cell."]}, "run_times": {"relaxation_and_ground_state": ["The learned potential PET-OMat, first guess at the structure, which DFT may not use (12 atoms): 9 s on 4 vCPUs (Intel Xeon).", "r²SCAN+rVV10 single point (12 atoms, 3×3×3 k-mesh, spin-polarised): 18 min on 4 vCPUs (Intel Xeon).", "r²SCAN+rVV10 single point, 16 runs (spin-polarised): from 82 s (12 atoms, 45 k-points, light settings) to 47 min (24 atoms, 50 k-points) on 16 vCPUs, summing to 3.3 h.", "r²SCAN+rVV10 relaxation, with its SCF unconverged, 3 runs (spin-polarised): from 3.4 min (12 atoms, 45 k-points) to 6.8 min (24 atoms, 50 k-points) on 16 vCPUs (Intel Xeon), summing to 16 min.", "r²SCAN+rVV10 relaxation, 2 runs (12 atoms, spin-polarised): 17 min (100 k-points, 4 steps) and 34 min (45 k-points, 8 steps) on 16 vCPUs (Intel Xeon).", "r²SCAN+rVV10 relaxation, 3 runs (spin-polarised): from 16 min (12 atoms, 100 k-points, 2 steps) to 43 min (24 atoms, 50 k-points, 2 steps) on 32 vCPUs (Intel Xeon), summing to 76 min.", "r²SCAN+rVV10 single point (12 atoms, 45 k-points, light settings): 25 s on 4 vCPUs (Intel Xeon).", "r²SCAN+rVV10 single point, 4 runs (24 atoms, spin-polarised, light settings): from 40 s (24 k-points) to 69 s (32 k-points) on 16 vCPUs (Intel Xeon), summing to 3.4 min.", "r²SCAN+rVV10 single point, with its SCF unconverged, 2 runs (24 atoms, spin-polarised, light settings): 5.4 min (24 k-points) and 6.9 min (32 k-points) on 16 vCPUs (Intel Xeon).", "r²SCAN+rVV10 single point with band energies, 4 runs (12 atoms, spin-polarised): from 5.3 min (3×3×3 k-mesh, bands at 16 k-points) to 15 min (100 k-points, bands at 99 k-points) on 16 vCPUs (Intel Xeon), summing to 48 min.", "r²SCAN+rVV10 single point with band energies (12 atoms, 100 k-points, bands at 99 k-points, spin-polarised): 5.5 min on 32 vCPUs (AMD EPYC).", "r²SCAN+rVV10+SOC single point with band energies, 2 runs (12 atoms, 3×3×3 k-mesh): 39 min (bands at 16 k-points) and 45 min (with a search for the band edges over many further k-points) on 16 vCPUs (Intel Xeon).", "Together these used 154 vCPU-hours."]}}